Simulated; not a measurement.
{"film": "Ni", "face": "Ni(111)", "precursor": "Ni(CH2CHCH2)Cp", "co_reactants": ["HCOOH"], "abbreviations": {"CpH": "cyclopentadiene, C5H6", "Cp": "cyclopentadienyl, C5H5"}, "about": "A calculated cycle of thermal atomic layer deposition (ALD), in growth on one face of the film itself, so it says nothing of nucleation on another material. Its values are calculated, and use a measurement only where they say so. The precursor and the process may never have been tried, and volatility wasn't calculated. * marks an adsorbed species, (g) a gas and (s) a solid. Formulas show which atoms are joined, and no multiple bonds.", "caveat": "In rev-vdW-DF2's tests of this slab with Cl, CO and an adatom, a finer k-mesh than the energies' moved an energy of adsorption by up to 0.01 eV (0.8%), a wider cell (where the site was the same) by 0.007 eV (0.4%), and more held layers by 0.01 eV (0.6%), where the percentages are of those energies' mean size. r²SCAN+rVV10 makes the clean slab a stronger magnet than rev-vdW-DF2 does (0.81 μB an atom against 0.65), and can stand apart on it: counted from CH₄ and H₂, it puts a C atom 0.48 eV higher, against at most 0.13 on the pure metals without spin.", "series": ["Thermal ALD on Ni(111) with HCOOH, in which the metal's precursor changes", "Thermal ALD on Ni(111) from Ni(CH2CHCH2)Cp, in which the co-reactant changes", "Thermal ALD from Ni(CH2CHCH2)Cp and HCOOH, in which the film or its face changes"], "conditions": "Ni(CH2CHCH2)Cp at 10 Pa for 2 s, then HCOOH at 100 Pa for 10 s, each followed by 5 s in vacuum.", "method": {"slab": "The slab was cut from the crystal at rev-vdW-DF2's lattice (a = 3.497 Å), and is 6.1 Å thick, with its lowest 50% of atoms held. It's a magnet in rev-vdW-DF2, with up to 0.7 μB on an atom, and the learned potentials that proposed its structures take no spin.", "dft": "Plane-wave PAW DFT in our DFT code. Each adsorbed fragment and each step was calculated alone on a slab about 11 to 14 Å wide. Learned potentials proposed poses and paths, and rev-vdW-DF2 gave the structures and the adsorbates' harmonic vibrations. r²SCAN+rVV10, optB88-vdW and RPBE are single points on those. optB88-vdW is close kin to rev-vdW-DF2, so their agreement shows little. RPBE has no dispersion, and can leave a molecule unbound on those structures, which acts as a false barrier to its landing, so its kinetics means little for bulky precursors.", "network": "The steps were listed by rule: the loss of each ligand, the scissions of small fragments, chosen transfers of H and of ligands, and the ways to volatile products. A step outside that list may be faster. A metal complex or silane that any of our cycles doses is taken only in the pose in which it lands, even where a step makes it on the face. Some have a form that is lower by 0.2 to about 2 eV, so such a step can be far too slow. A larger ligand breaks down only by the one or two routes that a rough search with the learned potential PET-MAD found easiest, and takes H in one order. That choice matters: for one Ru precursor, adding other cycles' carbon fragments cut the growth 7 to 600 times, and the precursor's own deposition thousands of times.", "rates": "Harmonic transition-state theory, on the adsorbates' own modes less a saddle's lowest, with those under 50 cm⁻¹ raised to that, and ideal gases with their full entropy. There's no tunnelling, and equivalent paths count once. Diffusion and a molecule's landing in its adsorbed state are assumed to have no barrier. An atom joins or leaves a solid, with no barrier, as a bare adatom. On a flat face a lone one usually lies well above the solid, so the last ligand may leave more easily at a real step or island. A metal atom can also do so with one of the face's O, as at a kink, and in a further run with one halogen. Either can give etching, which may or may not be real. Where DFT's layers of a compound film's own elements, or of Al or Zn, gather into islands, atoms also pass straight between those and the solids, which can speed etching as well as growth, though a step's values are a lone adatom's. Other atoms first have to leave theirs.", "simulation": "Our own mean-field rate equations, with 15 sites a nm² and nothing fitted to measurements, ran from the clean face for up to 100 cycles. Residues can go on building up for thousands, so even a growth that isn't marked as still changing may later fall, or stop. By-products never return, one with a metal, Si or B but no C or H leaves no faster than its vapour pressure in that functional allows (where it isn't also a reactant, and the calculated solids and 100 Pa of O2 can make it up; RPBE's is often many powers of ten above the others', and can give false etching), and the face keeps its structure. In a cycle, residues stay on top and block the face, and a solid that their chemical potentials favour is only noted. The precursor was also run by itself, on the steps that all its cycles on this face share, and once more with its metal's carbides, nitrides, oxides and phosphides free to grow and one atomic layer of the film within reach. Any carbon of its own can also become graphite, with no barrier, in a third such run, and in no other. In those three its own O, and its N except on a nitride, are crowded as its other fragments are. No other solid has a surface of its own, so the model can miss the growth of an oxide that ends a real window. The cycles ended sooner only where they repeated exactly, or were very slow to integrate. Any others are marked as still changing if their deposit varied by over 5% plus 0.005 atoms a nm² in the last 30, unless they swing. A swing's mean can depend on the time steps. Bare foreign adatoms that are under 1e-20 a site name no solid, unless the face also holds islands of them, or bare carbon chains.", "crowding": "A fragment's binding weakens as in DFT's layers of it, or of one with the same two or more atoms other than H, and steeply beyond the densest, which a small cell can make too sharp for a large ligand. Any other, and NH3, is raised by the layer's spreading pressure times its van der Waals footprint, and if it's volatile by at most its binding. Any attraction in DFT's layers is left out, unless single atoms gather into islands. A gas with a calculated vapour pressure counts as volatile above 1e-4 Pa, a sharp switch that can itself start or stop the growth. Only this cycle's own layers lend their curves, so another cycle on this face may crowd the same fragment differently. A molecule that may lie on top of the layer takes almost no room, so one that evaporates slowly can pile up past a layer. A metal complex's saddle is raised as its reactants are, and any other by the mean of its two sides. There are no hydrogen bonds between unlike species, so NH3 and H2O are hindered too much. In 5678 of our rev-vdW-DF2 calculations of a fragment or a saddle in a layer of another, made after this rule was chosen, the mean rise was 0.52 eV, and 0.80 eV by this rule, whose mean error was 0.50 eV (77% of the rises' mean size). 40% of those layers were of O, CO, Cl or F, and 75% on pure metals. A full layer can jam, since a step's products need their whole size in it, which can give a false lack of growth. Growth can be very sensitive to those sizes: making one residue 7% smaller cut one cycle's a hundredfold, and giving fragments that differ only in H their own sizes, in place of one, moved some onsets by over 200 K, in several functionals alike. The model also assumes that H crowds only H, that bare metal atoms crowd only each other, that a co-reactant's own O, N, halogen, Si, B, Al or Zn species crowd only each other (but for O beside a halide or oxide precursor), and that all the rest crowd each other. In DFT's layers those groups do crowd each other. The assumption stands in for a real layer's defects and for reactions on top of it, so the groups' amounts can add up to more than a real face holds. One further run has a single group. Where a layer was calculated in two cells, and its lone fragment binds more strongly in the wider one than in the narrower, that gain is left out, as is any smaller repulsion."}, "checks_against_measurements": ["This model missed our pass mark against published processes (70% of each outcome right, and temperatures within 50 K, better than guessing their median and 75% in order). So did an earlier version, whose cases guided its changes. It ran at its own doses, on flat faces, and is fitted to no case, but wasn't built blind to any. Growth counted, self-limited or not, at any temperature that the paper tried, unless one foreign solid stayed favoured. The figures are rev-vdW-DF2's. Its new cases are too few for a pass. Of 6 processes that grew the metal, it grew it in 3, but all of those are just old cases with one more dose. In 6 that grew an oxide or a nitride, it grew no metal, but nothing else either. For 7 precursors, its temperatures of decomposition were a mean 219 K from the published ones (42% of the absolute temperature; +162 K with its sign), or 120 K (23%; +40 K) if their carbon can become graphite, against 85 K for guessing their median. Many of the published ones are only upper bounds, and one is disputed. On the old cases, which are no test of the changes, it grew the metal in 19 of the 24 that did (RPBE in 4, and rev-vdW-DF2 in 2 if every adsorbate crowds every other), and wrongly in 3 of the 11 that didn't. It was off by 78 K (16%; +58 K) in 18 lowest reported temperatures of growth, against 47 K for guessing, and by 267 K (50%; +255 K) in 8 of decomposition, or 126 K (24%; +37 K) with graphite, against 86 K. Temperatures outside 50 to 650 °C count as those ends, and without graphite 9 of the 15 precursors didn't decompose below 650 °C. Most of the processes that grew the metal burn the ligands of Ru, Rh or Ir, and none confirms the model's growth from a chloride, or of a silicide or an aluminide.", "The model also missed our pass mark on published processes for Co, Cu, Ni, Pt, W and four nitrides, with no silicide or aluminide among them. They were listed beforehand, but the model was then changed after runs on closely related cycles, and a few weren't calculated. In rev-vdW-DF2 it grew the metal in 13 of 15 that did (7 if every adsorbate crowds every other, and 4 in RPBE), though two of those were only a Cu precursor's own decomposition. The count stayed at 13 until more of nitrogen's steps were added, which made it 14, but that came after these results had been seen, so the gain is no test. It grew the metal in just 2 of 12 more that had been set aside as poorer tests. It grew a conducting nitride in 2 of 10 that did, and only from 450 °C. Of 28 that gave an oxide, another nitride or nothing, it wrongly grew the conductor in 11 (4 with that crowding), and nothing in 14. With O₂ or O₃ as the only co-reactant, all 12 processes of Co, Cu, Ni and W really gave oxides, but it gave the metal in 7. It was off by a mean 122 K (23% of the absolute temperature; +89 K with its sign) in 11 lowest reported temperatures of growth, most of all on the nitrides, against 79 K for guessing their median. In 11 temperatures of decomposition, many only bounds and none on Cu or Ni, it was off by 264 K (51%; +264 K), or 135 K (26%; +84 K) with graphite, against 66 K. Those figures count as 650 °C the 2 that didn't grow below that, and the 7 that didn't decompose (1 with graphite).", "Against the tabulated enthalpies of 26 whole reactions of 12 precursors (halides, carbonyls and RuO₄), for each molecule of precursor, the mean absolute error was 1.57 eV (47% of the mean size) in rev-vdW-DF2, 1.59 (47%) in r²SCAN+rVV10, 1.94 (57%) in optB88-vdW and 1.76 (52%) in RPBE. Every one was too far uphill in every method, so the methods' spread doesn't show this error. VASP repeated three of them in all but RPBE, and was a further 0.05 to 0.36 eV uphill (2% to 13% of the error). In rev-vdW-DF2, 93 differences between them of over 0.3 eV (5.1 on average) were 15% off, and 95% had the right sign. So rev-vdW-DF2 missed our pass mark (0.5 eV and 15%). For 3 that burn two precursors' ligands, the mean absolute error was 5.53 eV (8.9% of the mean size) in rev-vdW-DF2, 4.46 (7.1%) in r²SCAN+rVV10, 5.67 (9.1%) in optB88-vdW and 4.88 (7.8%) in RPBE. So rev-vdW-DF2 missed our pass mark (the same).", "Against 15 barriers of small molecules on Ru, Rh, Ir and NiAl, derived from measurements (three are those of functionals that match molecular beams, one of them RPBE), the mean absolute error was 0.41 eV (46% of the mean size) in rev-vdW-DF2, 0.50 (55%) in r²SCAN+rVV10, 0.35 (39%) in optB88-vdW and 0.16 (18%) in RPBE. On average rev-vdW-DF2 put the 7 from the gas 0.56 eV (77%) too low, the 5 splittings on the surface 0.29 eV (31%) too low and the 3 recombinations 0.28 eV (22%) too high. In rev-vdW-DF2, 29 differences between them of over 0.2 eV (0.87 on average) were 58% off, and 86% had the right sign. So rev-vdW-DF2 missed our pass mark (0.2 eV and 25%, with differences under 50% off and 85% right in sign). RPBE met it. Trends between faces are barely tested. No measured case had a halogen, a precursor or a large ligand, or was on Mo or a silicide.", "Against 9 binding energies of H, O and small molecules on Ru, Rh and Ir, derived from measurements, the mean absolute error was 0.33 eV (29% of the mean size) in rev-vdW-DF2, 0.49 (43%) in r²SCAN+rVV10, 0.33 (29%) in optB88-vdW and 0.29 (25%) in RPBE. In rev-vdW-DF2, all of them were too strong. RPBE's error is mostly that of NH₃ and two alkanes, which it binds too weakly or not at all. In rev-vdW-DF2, 7 differences between them of over 0.2 eV (0.61 on average) were 25% off, and 100% had the right sign. So rev-vdW-DF2 missed our pass mark (0.2 eV and 25%, with differences under 50% off and 85% right in sign). Trends between faces are barely tested. No measured case had a halogen, a precursor or a large ligand, or was on Mo or a compound."], "this_network": {"fragments": 79, "steps": {"with a saddle": 114, "with no saddle on their lowest proposed path": 1, "with an estimated top": 3}, "layers": 14}, "how_steps_are_given": "Each functional's list is the reaction energy and the barrier (electronic, in eV), and log10 of the rate constant per second at 200, 300 and 400 °C. All are for the bare face, and count from reactants that lie apart, so crowding changes them. A rate is the constant times each reactant's coverage, and a landing's is for one site at its dose's pressure. The bonds and the prefactor are rev-vdW-DF2's, and the prefactor goes with the electronic barrier at 300 °C. The lists of fastest steps rank only scissions, chosen transfers and desorption, and not additions or most other reverse steps, which may be faster.", "cycle": {"simulation": "rev-vdW-DF2's at 375 °C", "outcome": "self-limited growth", "its last cycle's balance for each Ni atom, to two figures, without traces but with side reactions, which an endless supply of gas can make huge": "Ni(CH2CHCH2)Cp(g) + 650000 HCOOH(g) → Ni(s) + 650000 CO2(g) + 1600 CO(g) + 650000 H2(g) + 1500 H2O(g)", "route": "One closed route along that cycle's net flows, for one unit of Ni. Others run beside it, so its net reaction needn't be the balance.", "net": {"reaction": "Ni(CH2CHCH2)Cp(g) + 8 HCOOH(g) → Ni(s) + 16 CO(g) + 13 H2(g)", "electronic energy, and free energy at 200, 300 and 400 °C with each gas at 1 bar, in eV": {"rev-vdW-DF2": [18.48, 2.01, -0.73, -3.49], "r²SCAN+rVV10": [20.19, 3.73, 0.99, -1.77], "optB88-vdW": [17.06, 0.59, -2.15, -4.9], "RPBE": [15.78, -0.69, -3.43, -6.19]}, "agreement": "The functionals disagree on the sign at 300 °C, where they differ by up to 4.42 eV, or 242% of its mean size.", "by_other_methods": {"about": "Enthalpy at 298 K, partly from measurement. The gases and the solid's free atoms are in each method, in Gaussians, with rev-vdW-DF2's vibrations. The atoms condense by their elements' measured enthalpies of sublimation (CRC Handbook, 2000), and a compound forms from its elements in rev-vdW-DF2. It has no spin–orbit coupling, whose lowering of a heavy atom would put deposition further downhill. No rate or simulation uses it. Against the tabulated enthalpies of 12 reductions of gaseous halides and oxides by H₂, the mean absolute error was 0.46 eV (20% of the mean size) in ωB97M-V, 0.55 (23%) in ωB97M(2) and 0.35 (15%) in CCSD(T). So ωB97M-V missed our pass mark (0.5 eV and 15%). On the 26 reactions by which the slabs' methods were checked, the mean absolute error was 0.72 eV (21% of the mean size) in ωB97M-V, 0.85 (25%) in ωB97M(2) and 0.32 (9.4%) in CCSD(T). On the 3 that burn ligands, the mean absolute error was 1.68 eV (2.7% of the mean size) in ωB97M-V, 1.68 (2.7%) in ωB97M(2) and 0.32 (2.1%) in CCSD(T) (on the 1 that gave a value). No scored case had Rh or Ir. The double hybrid ωB97M(2) can break down on Ni and Co complexes: it gives 4.0 eV for Ni(CO)4 → Ni + 4 CO, over twice CCSD(T)'s 1.9. No scored case had Co.", "enthalpy_at_25_°C_eV": {"CCSD(T)": 10.58, "ωB97M-V": 10.76, "ωB97M(2)": 12.12}}}, "doses": [{"dose": "Ni(CH2CHCH2)Cp", "sum": "Ni(CH2CHCH2)Cp(g) → Ni(s) + 2 CCHCHC* + 3 H2(g)", "steps": [{"step": "Ni(CH2CHCH2)Cp(g) → Ni(CH2CHCH2)(Cp)*", "rev-vdW-DF2": [-1.08, 0.0, 3.8, 3.8, 3.7], "r²SCAN+rVV10": [-1.18, 0.0, 3.8, 3.8, 3.7], "optB88-vdW": [-1.03, 0.0, 3.8, 3.8, 3.7], "RPBE": [0.55, 0.55, -6.0, -4.9, -4.1]}, {"step": "Ni(CH2CHCH2)(Cp)* → Ni(cyclo[CCHCHCHCH])(CH2CHCH2)* + H*", "rev-vdW-DF2": [-1.73, 0.55, 8.1, 9.0, 9.6], "r²SCAN+rVV10": [-1.84, 0.5, 8.6, 9.3, 9.9], "optB88-vdW": [-1.71, 0.53, 8.3, 9.1, 9.7], "RPBE": [-1.18, 0.42, 9.5, 10.1, 10.6], "bonds_at_the_saddle": "C–H 1.65 Å", "log10_prefactor": 13.8}, {"step": "Ni(cyclo[CCHCHCHCH])(CH2CHCH2)* → Ni(CH2CHCH2)* + cyclo[CCHCHCHCH]*", "note": "Its lowest proposed path only rose, with no saddle, so the barrier is a lower bound for that path.", "rev-vdW-DF2": [0.91, 0.91, 4.4, 6.0, 7.1], "r²SCAN+rVV10": [1.04, 1.04, 3.0, 5.0, 6.4], "optB88-vdW": [0.88, 0.88, 4.7, 6.4, 7.4], "RPBE": [0.62, 0.69, 6.1, 7.3, 8.2], "log10_prefactor": 14.0}, {"step": "cyclo[CCHCHCHCH]* → CHCHCHCHC*", "rev-vdW-DF2": [-0.25, 0.58, 7.0, 8.0, 8.7], "r²SCAN+rVV10": [-0.37, 0.61, 6.7, 7.7, 8.5], "optB88-vdW": [-0.23, 0.65, 6.2, 7.4, 8.2], "RPBE": [-0.17, 0.7, 5.7, 6.9, 7.8], "bonds_at_the_saddle": "C–C 1.92 Å", "log10_prefactor": 13.1}, {"step": "CHCHCHCHC* → CHCCHCHC* + H*", "rev-vdW-DF2": [-0.28, 0.75, 6.7, 7.9, 8.8], "r²SCAN+rVV10": [-0.09, 0.98, 4.2, 5.9, 7.0], "optB88-vdW": [-0.24, 0.76, 6.6, 7.8, 8.6], "RPBE": [-0.29, 0.72, 7.0, 8.2, 9.0], "bonds_at_the_saddle": "C–H 1.52 Å", "log10_prefactor": 14.5}, {"step": "CHCCHCHC* → CCHCHC* + CH*", "rev-vdW-DF2": [0.39, 1.11, 1.4, 3.4, 4.8], "r²SCAN+rVV10": [0.41, 1.06, 1.9, 3.8, 5.2], "optB88-vdW": [0.43, 1.18, 0.7, 2.8, 4.3], "RPBE": [0.55, 1.32, -0.8, 1.6, 3.3], "bonds_at_the_saddle": "C–C 1.93 Å", "log10_prefactor": 13.2}, {"step": "Ni(CH2CHCH2)* → Ni* + CH2CHCH2*", "rev-vdW-DF2": [0.11, 0.42, 7.8, 8.5, 9.0], "r²SCAN+rVV10": [-0.05, 0.32, 8.9, 9.4, 9.8], "optB88-vdW": [0.26, 0.46, 7.4, 8.1, 8.7], "RPBE": [0.72, 0.9, 2.7, 4.3, 5.4], "bonds_at_the_saddle": "Ni–C 2.65 Å", "log10_prefactor": 12.2}, {"step": "CH2CHCH2* → CH2CHCH* + H*", "rev-vdW-DF2": [0.0, 0.55, 8.3, 9.1, 9.7], "r²SCAN+rVV10": [0.01, 0.59, 7.9, 8.8, 9.4], "optB88-vdW": [0.04, 0.6, 7.8, 8.7, 9.4], "RPBE": [0.07, 0.62, 7.5, 8.5, 9.2], "bonds_at_the_saddle": "C–H 1.75 Å", "log10_prefactor": 14.0}, {"step": "CH2CHCH* → CHCHCH* + H*", "rev-vdW-DF2": [-0.13, 0.45, 9.5, 10.1, 10.6], "r²SCAN+rVV10": [-0.06, 0.5, 8.9, 9.7, 10.3], "optB88-vdW": [-0.11, 0.49, 9.0, 9.8, 10.3], "RPBE": [-0.05, 0.51, 8.8, 9.6, 10.2], "bonds_at_the_saddle": "C–H 1.70 Å", "log10_prefactor": 14.1}, {"step": "CHCHCH* → C2H2* + CH*", "rev-vdW-DF2": [-0.28, 0.75, 5.2, 6.6, 7.6], "r²SCAN+rVV10": [-0.17, 0.81, 4.7, 6.1, 7.1], "optB88-vdW": [-0.23, 0.83, 4.5, 6.0, 7.0], "RPBE": [-0.25, 0.81, 4.7, 6.1, 7.2], "bonds_at_the_saddle": "C–C 1.98 Å", "log10_prefactor": 13.2}, {"step": "2 CH* → C2H2*", "rev-vdW-DF2": [-0.32, 0.75, 5.0, 6.5, 7.4], "r²SCAN+rVV10": [-0.52, 0.66, 6.0, 7.3, 8.1], "optB88-vdW": [-0.28, 0.78, 4.6, 6.1, 7.2], "RPBE": [-0.31, 0.78, 4.7, 6.2, 7.2], "bonds_at_the_saddle": "C–C 1.90 Å", "log10_prefactor": 13.0}, {"step": "C2H2* → CHC* + H*", "times": "2", "rev-vdW-DF2": [0.31, 1.13, 2.9, 4.8, 6.1], "r²SCAN+rVV10": [0.29, 1.13, 2.9, 4.8, 6.2], "optB88-vdW": [0.34, 1.17, 2.4, 4.4, 5.8], "RPBE": [0.39, 1.24, 1.7, 3.9, 5.3], "bonds_at_the_saddle": "C–H 1.77 Å", "log10_prefactor": 14.7}, {"step": "2 CHC* → CCHCHC*", "rev-vdW-DF2": [-0.29, 1.1, 1.1, 3.2, 4.6], "r²SCAN+rVV10": [-0.21, 1.11, 1.0, 3.1, 4.5], "optB88-vdW": [-0.34, 1.11, 1.0, 3.1, 4.6], "RPBE": [-0.37, 1.12, 0.9, 3.0, 4.5], "bonds_at_the_saddle": "C–C 1.98 Å", "log10_prefactor": 12.8}, {"step": "2 H* → H2*, with no saddle by assumption", "times": "3", "note": "Many starts of H2* fell apart as they relaxed on the learned potential PET-MAD, so the simulation lets it split and rejoin with no saddle, beside any path that has one. DFT didn't test that.", "reaction_energy_eV": {"rev-vdW-DF2": 0.82, "r²SCAN+rVV10": 0.85, "optB88-vdW": 0.79, "RPBE": 0.76}}, {"step": "H2* → H2(g)", "times": "3", "rev-vdW-DF2": [0.26, 0.26, 11.8, 12.2, 12.4], "r²SCAN+rVV10": [0.35, 0.35, 10.9, 11.4, 11.7], "optB88-vdW": [0.2, 0.2, 12.5, 12.7, 12.9], "RPBE": [0.0, 0.0, 13.0, 13.1, 13.1], "log10_prefactor": 14.4}, {"step": "Ni* → Ni(s)", "reaction_energy_eV": {"rev-vdW-DF2": -1.17, "r²SCAN+rVV10": -1.26, "optB88-vdW": -1.11, "RPBE": -1.05}}]}, {"dose": "HCOOH", "sum": "2 CCHCHC* + 8 HCOOH(g) → 16 CO(g) + 10 H2(g)", "steps": [{"step": "CCHCHC* → 2 CHC*", "times": "2", "rev-vdW-DF2": [0.29, 1.38, -0.5, 2.0, 3.8], "r²SCAN+rVV10": [0.21, 1.32, 0.2, 2.5, 4.2], "optB88-vdW": [0.34, 1.45, -1.2, 1.4, 3.3], "RPBE": [0.37, 1.49, -1.6, 1.1, 3.0], "bonds_at_the_saddle": "C–C 1.98 Å", "log10_prefactor": 14.2}, {"step": "HCOOH(g) → HCOOH*", "times": "8", "rev-vdW-DF2": [-0.67, 0.0, 5.1, 5.0, 5.0], "r²SCAN+rVV10": [-0.84, 0.0, 5.1, 5.0, 5.0], "optB88-vdW": [-0.71, 0.0, 5.1, 5.0, 5.0], "RPBE": [-0.05, 0.0, 1.9, 1.9, 2.0]}, {"step": "HCOOH* → COOH* + H*", "times": "8", "rev-vdW-DF2": [-0.4, 0.52, 8.0, 8.8, 9.3], "r²SCAN+rVV10": [-0.5, 0.44, 8.8, 9.4, 9.9], "optB88-vdW": [-0.33, 0.59, 7.2, 8.1, 8.8], "RPBE": [-0.18, 0.72, 5.8, 7.0, 7.8], "bonds_at_the_saddle": "C–H 1.33 Å", "log10_prefactor": 13.3}, {"step": "COOH* → CO* + OH*", "times": "8", "rev-vdW-DF2": [-1.06, 0.46, 9.2, 10.0, 10.5], "r²SCAN+rVV10": [-1.19, 0.44, 9.4, 10.2, 10.7], "optB88-vdW": [-1.07, 0.4, 9.8, 10.4, 10.9], "RPBE": [-0.88, 0.42, 9.5, 10.3, 10.8], "bonds_at_the_saddle": "C–O 1.76 Å", "log10_prefactor": 14.0}, {"step": "OH* → H* + O*", "times": "8", "rev-vdW-DF2": [-0.22, 1.03, 4.0, 5.6, 6.8], "r²SCAN+rVV10": [-0.03, 1.27, 1.5, 3.6, 5.0], "optB88-vdW": [-0.19, 1.09, 3.4, 5.1, 6.3], "RPBE": [-0.18, 1.05, 3.9, 5.5, 6.7], "bonds_at_the_saddle": "O–H 1.32 Å", "log10_prefactor": 14.7}, {"step": "CHC* + H* → C2H2*", "times": "4", "rev-vdW-DF2": [-0.31, 0.82, 5.1, 6.6, 7.7], "r²SCAN+rVV10": [-0.29, 0.84, 4.9, 6.5, 7.6], "optB88-vdW": [-0.34, 0.83, 4.9, 6.5, 7.6], "RPBE": [-0.39, 0.85, 4.8, 6.3, 7.5], "bonds_at_the_saddle": "C–H 1.77 Å", "log10_prefactor": 13.8}, {"step": "C2H2* → 2 CH*", "times": "4", "rev-vdW-DF2": [0.32, 1.07, 2.0, 4.0, 5.3], "r²SCAN+rVV10": [0.52, 1.18, 0.8, 2.9, 4.4], "optB88-vdW": [0.28, 1.07, 2.0, 4.0, 5.3], "RPBE": [0.31, 1.09, 1.8, 3.8, 5.2], "bonds_at_the_saddle": "C–C 1.90 Å", "log10_prefactor": 13.3}, {"step": "CH* + O* → HCO*", "times": "8", "rev-vdW-DF2": [0.52, 1.46, -2.2, 0.5, 2.4], "r²SCAN+rVV10": [0.6, 1.5, -2.7, 0.2, 2.1], "optB88-vdW": [0.49, 1.47, -2.3, 0.4, 2.4], "RPBE": [0.38, 1.47, -2.3, 0.5, 2.4], "bonds_at_the_saddle": "C–O 1.78 Å", "log10_prefactor": 13.4}, {"step": "HCO* → CO* + H*", "times": "8", "rev-vdW-DF2": [-1.26, 0.21, 11.3, 11.7, 11.9], "r²SCAN+rVV10": [-1.22, 0.16, 11.8, 12.1, 12.2], "optB88-vdW": [-1.21, 0.25, 10.9, 11.3, 11.6], "RPBE": [-1.31, 0.22, 11.2, 11.6, 11.8], "bonds_at_the_saddle": "C–H 1.17 Å", "log10_prefactor": 13.5}, {"step": "CO* → CO(g)", "times": "16", "rev-vdW-DF2": [2.01, 2.01, -4.7, -1.1, 1.4], "r²SCAN+rVV10": [2.03, 2.03, -4.9, -1.3, 1.2], "optB88-vdW": [1.93, 1.93, -3.9, -0.4, 2.0], "RPBE": [1.48, 1.48, 1.0, 3.6, 5.4], "log10_prefactor": 16.5}, {"step": "2 H* → H2*", "times": "10", "rev-vdW-DF2": [0.82, 0.89, 5.2, 6.9, 8.1], "r²SCAN+rVV10": [0.85, 0.92, 4.8, 6.6, 7.9], "optB88-vdW": [0.79, 0.89, 5.3, 7.0, 8.2], "RPBE": [0.76, 0.85, 5.8, 7.4, 8.5], "bonds_at_the_saddle": "H–H 1.13 Å", "log10_prefactor": 14.8}, {"step": "H2* → H2(g)", "times": "10", "values": "as above"}]}]}, "competing_reactions": {"fastest_steps_of_each_reactant_and_ligand": {"Ni(CH2CHCH2)(Cp)*": [{"step": "Ni(CH2CHCH2)(Cp)* → Ni(cyclo[CCHCHCHCH])(CH2CHCH2)* + H*", "values": "as above"}, {"step": "Ni(CH2CHCH2)(Cp)* → Ni(CH2CHCH2)* + (Cp)*", "rev-vdW-DF2": [-1.5, 8.1, 8.8, 9.3], "r²SCAN+rVV10": [-1.48, 0.52, 7.5, 8.3, 8.9], "optB88-vdW": [-1.55, 0.48, 8.0, 8.7, 9.2], "RPBE": [-1.3, 0.77, 4.9, 6.1, 7.0], "bonds_at_the_saddle": "Ni–C 1.99 Å", "log10_prefactor": 12.9}, {"step": "Ni(CH2CHCH2)(Cp)* → Ni(CH2CHCH)(Cp)* + H*", "rev-vdW-DF2": [-1.61, 0.55, 7.8, 8.6, 9.2], "r²SCAN+rVV10": [-1.85, 0.51, 8.2, 8.9, 9.5], "optB88-vdW": [-1.55, 0.55, 7.8, 8.6, 9.2], "RPBE": [-1.2, 0.4, 9.4, 9.9, 10.3], "bonds_at_the_saddle": "C–H 1.50 Å", "log10_prefactor": 13.4}, {"step": "Ni(CH2CHCH2)(Cp)* → Ni(CH2CHCH2)Cp(g)", "rev-vdW-DF2": [1.08, 1.08, 5.5, 7.4, 8.8], "r²SCAN+rVV10": [1.18, 1.18, 4.4, 6.5, 8.0], "optB88-vdW": [1.03, 1.03, 6.1, 7.9, 9.1], "RPBE": [-0.55, 0.0, 13.0, 13.1, 13.1], "log10_prefactor": 16.9}], "HCOOH*": [{"step": "HCOOH* → HCOO* + H*", "rev-vdW-DF2": [-0.71, 0.37, 10.8, 11.2, 11.5], "r²SCAN+rVV10": [-1.0, 0.38, 10.8, 11.2, 11.5], "optB88-vdW": [-0.73, 0.38, 10.8, 11.2, 11.5], "RPBE": [-0.52, 0.45, 9.9, 10.5, 10.9], "bonds_at_the_saddle": "O–H 1.48 Å", "log10_prefactor": 14.5}, {"step": "HCOOH* → HCOOH(g)", "rev-vdW-DF2": [0.67, 0.67, 9.7, 10.8, 11.5], "r²SCAN+rVV10": [0.84, 0.84, 7.8, 9.3, 10.2], "optB88-vdW": [0.71, 0.71, 9.2, 10.4, 11.2], "RPBE": [0.05, 0.05, 13.0, 13.1, 13.1], "log10_prefactor": 16.6}, {"step": "HCOOH* → COOH* + H*", "values": "as above"}], "CH2CHCH2*": [{"step": "CH2CHCH2* → CH2CHCH* + H*", "values": "as above"}], "(Cp)*": [{"step": "(Cp)* → CHCHCHCHCH*", "rev-vdW-DF2": [0.52, 0.9, 3.6, 5.2, 6.3], "r²SCAN+rVV10": [0.49, 0.91, 3.6, 5.1, 6.3], "optB88-vdW": [0.61, 0.97, 2.9, 4.6, 5.8], "RPBE": [0.7, 1.02, 2.4, 4.2, 5.4], "bonds_at_the_saddle": "C–C 2.04 Å", "log10_prefactor": 13.2}, {"step": "(Cp)* → cyclo[CCHCHCHCH]* + H*", "rev-vdW-DF2": [0.67, 1.19, 2.2, 4.2, 5.6], "r²SCAN+rVV10": [0.68, 1.25, 1.6, 3.7, 5.1], "optB88-vdW": [0.72, 1.24, 1.6, 3.7, 5.2], "RPBE": [0.74, 1.28, 1.2, 3.4, 4.9], "bonds_at_the_saddle": "C–H 1.89 Å", "log10_prefactor": 14.7}]}, "the_precursor_alone": {"about": "One dose and purge of the precursor on the clean face at 400 °C, in rev-vdW-DF2's simulation.", "gases_given_off_less_taken_up_per_nm2": {"H2(g)": 6.8, "Ni(CH2CHCH2)Cp(g)": -2.2, "C2H2(g)": 0.0097}, "left_on_each_nm2": {"CCHCHC*": 2.3, "CCHCCHC*": 0.99, "CHCCHC*": 0.78}, "one_of_its_routes": "Ni(CH2CHCH2)Cp(g) → Ni(s) + 2 CCHCHC* + 3 H2(g)", "steps": [{"step": "Ni(CH2CHCH2)Cp(g) → Ni(CH2CHCH2)(Cp)*", "values": "as above"}, {"step": "Ni(CH2CHCH2)(Cp)* → Ni(cyclo[CCHCHCHCH])(CH2CHCH2)* + H*", "values": "as above"}, {"step": "Ni(cyclo[CCHCHCHCH])(CH2CHCH2)* → Ni(CH2CHCH2)* + cyclo[CCHCHCHCH]*", "values": "as above"}, {"step": "cyclo[CCHCHCHCH]* → CHCHCHCHC*", "values": "as above"}, {"step": "CHCHCHCHC* → CHCCHCHC* + H*", "values": "as above"}, {"step": "CHCCHCHC* → CCHCHC* + CH*", "values": "as above"}, {"step": "Ni(CH2CHCH2)* → Ni* + CH2CHCH2*", "values": "as above"}, {"step": "CH2CHCH2* → CH2CHCH* + H*", "values": "as above"}, {"step": "CH2CHCH* → CHCHCH* + H*", "values": "as above"}, {"step": "CHCHCH* → C2H2* + CH*", "values": "as above"}, {"step": "2 CH* → C2H2*", "values": "as above"}, {"step": "C2H2* → CHC* + H*", "times": "2", "values": "as above"}, {"step": "2 CHC* → CCHCHC*", "values": "as above"}, {"step": "2 H* → H2*, with no saddle by assumption", "times": "3", "values": "as above"}, {"step": "H2* → H2(g)", "times": "3", "values": "as above"}, {"step": "Ni* → Ni(s)", "values": "as above"}]}, "by_thermodynamics": {"about": "Each reactant's most favourable overall reaction by itself or with the film, whatever its rate, among the calculated solids and this network's gases, by rev-vdW-DF2's free energy at 300 °C.", "Ni(CH2CHCH2)Cp": {"reaction": "Ni(CH2CHCH2)Cp(g) → Ni(s) + 11/2 C(s) + 5/2 CH4(g)", "electronic energy, and free energy at 200, 300 and 400 °C with each gas at 1 bar, in eV": {"rev-vdW-DF2": [-4.39, -5.11, -5.25, -5.38], "r²SCAN+rVV10": [-4.53, -5.25, -5.39, -5.52], "optB88-vdW": [-4.5, -5.22, -5.36, -5.49], "RPBE": [-3.59, -4.31, -4.45, -4.57]}, "agreement": "The functionals agree on the sign at 300 °C, where they differ by up to 0.94 eV, or 18% of its mean size."}, "HCOOH": {"reaction": "HCOOH(g) → 3/4 CO2(g) + 1/4 CH4(g) + 1/2 H2O(g)", "electronic energy, and free energy at 200, 300 and 400 °C with each gas at 1 bar, in eV": {"rev-vdW-DF2": [-0.48, -0.78, -0.84, -0.9], "r²SCAN+rVV10": [-0.51, -0.81, -0.87, -0.93], "optB88-vdW": [-0.5, -0.8, -0.86, -0.92], "RPBE": [-0.62, -0.92, -0.98, -1.04]}, "agreement": "The functionals agree on the sign at 300 °C, where they differ by up to 0.14 eV, or 16% of its mean size."}}, "decomposition_in_the_gas": {"method": "Single points in Gaussian bases in our DFT code, on PBE0-D3(BJ) structures, for the single steps that a search with the learned potential OrbMol-v2 found likeliest. Saddles have transition-state theory's rates, and bonds that break without one a ceiling, from rejoining at every collision. The rates are for 10 Pa of the vapour in 100 Pa of N2, and are forward ones alone, so less is lost where the products rejoin. Surfaces, chains and routes of several steps aren't counted, and can be far faster. Against 5 measured rates of silanes' and aluminium alkyls' eliminations at high pressure, the rates were off by a mean factor of 18.1 in ωB97M-V, 19.8 in PBE0-D3(BJ) and 86.0 in r²SCAN-D4. As free-energy barriers, in ωB97M-V, 8 differences between them of over 0.2 eV (0.68 on average) were 29% off, and 100% had the right sign. So ωB97M-V missed our pass mark (tenfold, with differences under 50% off and 85% right in sign). No transition metal's rate was checked, nor the slowing at low pressure. These rates aren't in the simulation.", "Ni(CH2CHCH2)Cp": {"fastest_at_400_°C": "Ni(CH2CHCH2)Cp → NiHCp + CH2CCH2", "doubts": ["Some of these results are doubtful; see the notes after them."], "log10 of a ceiling on the calculated channels' forward rate per second at 200, 300 and 400 °C": {"ωB97M-V": [-7.3, -2.6, 0.7], "PBE0-D3(BJ)": [-8.6, -3.6, -0.2], "r²SCAN-D4": [-12.4, -6.8, -2.9], "ωB97M(2)": [-23.1, -15.6, -10.4], "CCSD(T)": [-15.0, -8.9, -4.7]}, "notes_on_the_results": {"doubts": ["The fastest channel, Ni(CH2CHCH2)Cp → NiHCp + CH2CCH2, needs a change of spin, so its real rate may be lower by many powers of ten.", "ωB97M-V's energy of Ni(CH2CHCH2)Cp → NiHCp + CH2CCH2 is 70 kJ/mol below CCSD(T)'s 337 (both electronic), so the main value is unsure.", "The energy of Ni(CH2CHCH2)Cp → NiHCp + CH2CCH2 by ωB97M(2) lies 97 kJ/mol outside the other functionals' 267 to 313 (all electronic). Either side may be wrong."]}}, "HCOOH": {"fastest_at_400_°C": "HCOOH → H2O + CO", "log10 of the calculated channels' forward rate per second at 200, 300 and 400 °C": {"ωB97M-V": [-18.4, -13.1, -9.4], "PBE0-D3(BJ)": [-18.0, -12.8, -9.1], "r²SCAN-D4": [-16.7, -11.7, -8.2], "ωB97M(2)": [-18.3, -13.0, -9.3], "CCSD(T)": [-18.4, -13.1, -9.3]}}}}, "simulated_growth": {"about": "Simulated every 25 °C. Growth is the metal's atoms a nm² in the last cycle, and counts from 0.15. It's unlimited, as in chemical vapour deposition, if it's over 30 or if a dose of the precursor by itself still deposits over a quarter as much after 200 to 1,900 s of it, on the shared steps, which lack any traps or routes that this cycle's add. That deposit may then still be changing, by tenfold or more. What one reactant deposits otherwise is named at about that share, and etching is a net loss of the metal. Such rates assume an endless supply of gas. Self-limited growth needn't be saturated, since the cycle may clear the residues that stop a reactant by itself. A window is where growth is self-limited, the metal's share of the deposit is within 9 at.% of the film's, the precursor doesn't go on depositing with its residues, and no foreign solid is named. One is named only if it's favoured at the end of every dose (in unlimited growth, of the precursor's), among the elements and the incomplete set of compounds, nearly all binary, that were calculated. The face also has to hold over one atom a nm² of each of its foreign elements, even if only in whole ligands, so a solid may be favoured within a window too. Of several, the one that gains most for each of its atoms is named, though another may be more stable. All four functionals put every checked deposition from a halide, a carbonyl or RuO4 too far uphill, by about half of its enthalpy's mean size, so a lack of growth, or etching, may be false even where they agree.", "doubt": "With no Hubbard U, rev-vdW-DF2 forms NiO from its elements with a static energy of -1.50 eV, 40% less in size than r²SCAN+rVV10's -2.51, so it may miss an oxide. The precursor's carbon has no sink in the model's main runs, so any that stays shuts the face, and limits the growth by assumption. A lack of deposition by the precursor alone, or a window's upper end, is therefore no sign that it's stable. In the other limit, if its carbon can also become graphite with no barrier, which may be too easy, the precursor alone first goes on depositing at 300 °C in rev-vdW-DF2. Only bare C atoms and chains become graphite, so any other fragments can jam the face, and delay that by over 100 K. Whether rev-vdW-DF2 has a window rests on which adsorbates are assumed to crowd each other.", "rev-vdW-DF2": {"°C": [100, 150, 200, 250, 300, 350, 400], "Ni in a cycle": [0, 0.0056, 0, 0, 0.0064, 2.2, 2.3], "Ni from the precursor alone, with no sink for its carbon": [0, 0, 0, 0, 0, 0, 0], "Ni from the precursor alone, if its residues can form solids, and its carbon graphite, with no barrier": [0, 0, 0, 0, 3.8, 17, 400], "C left in broken ligands by its first dose": [12, 14, 16, 17, 17, 17, 17], "at_300_°C_where_the_cycles_give_no_growth": {"left_on_each_nm2": {"O*": 4.8, "CCHCHC*": 2.6, "CHCCHC*": 1.6, "CCHCCHC*": 0.16}, "most_limiting_step": "C2* + O* → CCO*, in the dose and purge of HCOOH. Its barrier on the bare face is 1.76 eV. Made ten times faster both ways, it raises the growth a few cycles later from 0.0064 to 0.028, the most of 45 tried that pile up no residue. Over the last 20 of 200 more cycles the mean growth is 0.038 with that haste, and 0.0063 without."}}, "r²SCAN+rVV10": {"°C": [100, 150, 200, 250, 300, 350, 400], "Ni in a cycle": [0, 0.006, 0.11, 0.83, 2.1, 1.7, 2.2], "Ni from the precursor alone, with no sink for its carbon": [0, 0, 0.013, 0, 0, 0, 0], "Ni from the precursor alone, if its residues can form solids, and its carbon graphite, with no barrier": [0, 0, 0.021, 2.8, 9.4, 28, 540], "earlier_cycles_that_did_grow_where_the_last_doesn't,_if_ten_or_more": {"225 °C": 16}, "C left in broken ligands by its first dose": [11, 12, 13, 17, 18, 18, 18], "at_225_°C_where_the_cycles_give_no_growth": {"left_on_each_nm2": {"O*": 4.7, "CCHCHC*": 3.5, "CO*": 0.65, "CHCCHC*": 0.4}, "most_limiting_step": "CO* → CO(g), in the dose and purge of HCOOH. Its barrier on the bare face is 2.03 eV. Made ten times faster both ways, it raises the growth a few cycles later from 0.13 to 0.42, the most of 38 tried that pile up no residue. Over the last 20 of 200 more cycles the mean growth is 0.44 with that haste, and 0.13 without."}}, "optB88-vdW": {"°C": [100, 150, 200, 250, 300, 350, 400], "Ni in a cycle": [0, 0.0097, 0, 0, 0.011, 2.2, 2.3], "Ni from the precursor alone, with no sink for its carbon": [0, 0.0061, 0, 0, 0, 0, 0], "Ni from the precursor alone, if its residues can form solids, and its carbon graphite, with no barrier": [0, 0.0061, 0, 0, 2.7, 14, 260], "C left in broken ligands by its first dose": [12, 13, 16, 16, 17, 17, 17], "at_325_°C_where_the_cycles_give_no_growth": {"left_on_each_nm2": {"O*": 4.7, "CCHCHC*": 3.0, "CCHCCHC*": 0.69, "CHCCHC*": 0.4}, "most_limiting_step": "CH* + O* → HCO*, in the dose and purge of HCOOH. Its barrier on the bare face is 1.47 eV. Made ten times faster both ways, it raises the growth a few cycles later from 0.035 to 2.1, the most of 45 tried that pile up no residue. Over the last 20 of 200 more cycles the mean growth is 2.1 with that haste, and 0.035 without."}}, "RPBE": {"outcomes": {"50 to 650 °C": "no growth of Ni"}, "°C": [100, 150, 200, 250, 300, 350, 400], "Ni in a cycle": [0, 0, 0, 0, 0, 0, 0], "Ni from the precursor alone, with no sink for its carbon": [0, 0, 0, 0, 0, 0, 0], "Ni from the precursor alone, if its residues can form solids, and its carbon graphite, with no barrier": [0, 0, 0, 0, 0, 0, 0], "C left in broken ligands by its first dose": [0, 0, 0, 0, 0, 0, 0], "at_400_°C_where_the_cycles_give_no_growth": {"left_on_each_nm2": {"O*": 4.1}, "most_limiting_step": "Ni(CH2CHCH2)(Cp)* → Ni(cyclo[CCHCHCHCH])(CH2CHCH2)* + H*, in the dose and purge of Ni(CH2CHCH2)Cp. Its barrier on the bare face is 0.42 eV. Made ten times faster both ways, it raises the growth a few cycles later from 1e-05 to 7.1e-05, the most of 49 tried that pile up no residue. Over the last 20 of 200 more cycles the mean growth is 7.1e-05 with that haste, and 1e-05 without."}}, "rev-vdW-DF2, if every adsorbate crowds every other": {"50 to 375 °C": "no growth of Ni, with solid C favoured", "400 °C": "self-limited growth, with solid C favoured", "425 to 625 °C": "self-limited growth", "650 °C": "unlimited growth, with solid C favoured"}}, "one_simulated_cycle": {"about": "Cycle 4 of rev-vdW-DF2's simulation at 375 °C, on each nm². Only the largest amounts are given.", "doses": [{"dose": "Ni(CH2CHCH2)Cp", "gases_given_off_less_taken_up": {"H2(g)": 7.3, "Ni(CH2CHCH2)Cp(g)": -2.2, "CO(g)": 1.4}, "left_after_its_purge": {"O*": 2.0, "CCHCHC*": 1.6, "CCHCCHC*": 1.2, "CHCCHC*": 0.88, "C2*": 0.15}}, {"dose": "HCOOH", "gases_given_off_less_taken_up": {"HCOOH(g)": -1400000, "H2(g)": 1400000, "CO2(g)": 1400000, "CO(g)": 3400, "H2O(g)": 3400, "C2H4(g)": 0.032}, "left_after_its_purge": {"O*": 3.4}}]}, "simulated_window_up_to_400_°C": {"rev-vdW-DF2": "350 to 400 °C", "r²SCAN+rVV10": "none", "optB88-vdW": "375 to 400 °C", "RPBE": "none", "agreement": "The functionals disagree on whether there is one.", "rev-vdW-DF2, if every adsorbate crowds every other": "none", "what the precursor's own deposition leaves of each window if its carbon can also become graphite with no barrier": {"rev-vdW-DF2": "none", "optB88-vdW": "none"}, "caveat": "Within rev-vdW-DF2's window, a long dose of the precursor by itself favours solid C. It might go on decomposing on that solid, which the model can't show, so a real window may end far lower.", "solids_within_a_cycle": "At 375 °C rev-vdW-DF2 favours solid C after Ni(CH2CHCH2)Cp, by 0.99 eV an atom. The model keeps such atoms on top, for another dose to remove, so a real film may be less pure, or that solid.", "self-limited growth, without the window's other conditions": {"rev-vdW-DF2": "325 to 400 °C", "r²SCAN+rVV10": "250 to 400 °C", "optB88-vdW": "350 to 400 °C", "RPBE": "none"}}}